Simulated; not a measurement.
{"formula": "Bi2O2(TeO3)", "space_group": "Aem2", "property": "point defect", "of": {"defect": "interstitial H"}, "method": {"name": "HSE06 supercell at one k-point, with the atoms held where r²SCAN+rVV10 left them after a search in PBEsol, and corrected for its size", "program": "VASP 6.6.1, with our DFT code for the band gap and the permittivities, and pydefect 0.10.1 for the correction", "known_error": "Hydrogen's levels were 0.09 eV from measured ones on average in eight semiconductors, though in wide gaps it came out deep where a shallow state is also seen."}, "notes": ["Charges from +1 to −1 were calculated, in a supercell of 96 atoms whose images lie 11.5 Å apart. There, at one mean-value k-point, away from Γ, VASP relaxed ten defect structures with PBEsol, and then, with r²SCAN+rVV10, the best at each charge that the defect held. A relaxation stops, often at its first step in the second functional, once it is predicted to gain under 4 meV more in the first or 8 meV in the second, and that gain is counted. One that runs out of steps may have up to 50 meV left. The size correction (after Kumagai and Oba) uses a static permittivity of 17 to 51 by axis.", "Only its likeliest places were calculated, so a lower one may have been missed. Only the nearest neighbours are listed, so longer bonds may be left out.", "The remaining notes are on the crystal's structure and ground state.", "Without spin–orbit coupling, a wide gap in r²SCAN+rVV10 of an oxide of Bi is typically within about 10% of the measured edge of absorption."], "caution": "Some of these results are doubtful; see the notes after them.", "values": {"host_band_gap_eV": 3.14, "stable_charges": [1, -1], "further_charges_may_be_stable": true, "transition_levels": [{"charges": "+1/-1", "above_valence_band_eV": 3.04, "below_conduction_band_eV": 0.11}]}, "structure": {"cell": {"a": 11.542, "b": 16.442, "c": 5.497}, "sites": [["Bi", "4c", 0.1208, 0.25, 0], ["Bi", "4c", 0.3763, 0.25, 0.4822], ["Bi", "8d", 0.1088, 0.085, 0.4682], ["Te", "8d", 0.3685, 0.0797, 0.9602], ["O", "4a", 0, 0, 0.2671], ["O", "4c", 0.2095, 0.25, 0.3492], ["O", "8d", 0.0186, 0.1606, 0.1884], ["O", "8d", 0.2349, 0.0454, 0.1216], ["O", "8d", 0.2965, 0.1593, 0.7682], ["O", "8d", 0.4336, 0.1449, 0.2061]], "relaxed_in": "r²SCAN+rVV10", "starting_structure": "a measured one from the Crystallography Open Database"}, "ground_state": {"method": "r²SCAN+rVV10", "program": "our DFT code", "energy_above_hull_meV_per_atom": 0, "magnetic_order": "none"}, "notes_on_the_results": {"notes": ["VASP then ran HSE06 on three of the defect's structures and on the perfect cell, with the atoms held. Those are the states that were stable in r²SCAN or might become so, and the hybrid hasn't tested any other charge. The valence-band top is the perfect cell's highest level, moved by r²SCAN's step from its k-point to the true top, and the gap of 3.1 eV is HSE06's by our DFT code. These values leave out spin–orbit coupling, which narrows the ground state's gap by 0.07 eV.", "As the Fermi level rises through the gap, the defect's charge goes from +1 to −1. (+1/−1) lies 3.04 eV above the valence-band top and 0.11 eV below the conduction-band bottom. It takes more than one electron at once, but there the charge 0 lies 0.09 eV higher by a hydrogen-like estimate, so near that a negative U isn't shown.", "Counting from the valence-band top, the study from r²SCAN+rVV10's energies, in the same gap, has (+1/−1) at 2.90 eV.", "At a charge of +1, it has 1 O at 0.98 Å. At a charge of −1, it has 2 Te at 2.09 to 2.17 Å.", "The level (+1/−1) lies so near the conduction-band bottom that the charge −1 may not be stable. In such a compound of Bi, HSE06's gap may be too wide as well as too narrow, and the levels' depths err with it."]}, "run_times": {"this_property": ["Our DFT code, r²SCAN single point (32 atoms, 24 k-points): 40 s on 4 vCPUs (Intel Xeon 6975P-C).", "Our DFT code, r²SCAN single point (32 atoms, 96 k-points): 19 s on 16 vCPUs (AMD EPYC).", "Our DFT code, r²SCAN single point with band energies, 3 runs (32 atoms): from 35 s (48 k-points, bands at 4 k-points) to 1.9 min (24 k-points, bands at 28 k-points) on 4 vCPUs, summing to 3.4 min.", "Our DFT code, HSE06 single point with band energies (32 atoms, 24 k-points, bands at 1 k-point): 2.4 min on 32 vCPUs (AMD EPYC).", "Our DFT code, r²SCAN DFPT Γ-point phonons, permittivity and Born charges with their ground state (32 atoms, 45 k-points, further k-points of its own for the field's response): 11 s on one H100 GPU.", "Our DFT code, r²SCAN DFPT Γ-point phonons with their ground state (32 atoms, 120 k-points): 6.2 min on 16 vCPUs (AMD EPYC).", "pydefect, finite-size charge corrections, 12 runs: 2 to 4 s each on 4 vCPUs (AMD EPYC), summing to 33 s.", "Its runs, timed or not, include those on the perfect crystal, and the semilocal search for the defect's structures."]}}